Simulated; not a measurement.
{"formula": "Ba3CaPt2O9", "space_group": "C2/c", "property": "magnetic moments under pressure", "method": {"name": "r²SCAN, from cells of slightly less and more volume with the shape and atoms relaxed, at 0 K", "program": "dft", "known_error": "In our tests of r²SCAN on three strongly magnetic metals, the net moment's fall with pressure was within 12% of the measured one in two of them, but three times too small in YFe₂, and in 29 crystals whose d ln m/d ln V was 1 or more, another meta-GGA found no magnetic order in half, and typically differed by a factor of two in the rest."}, "notes": ["The values leave out spin–orbit coupling.", "The remaining notes are on the crystal's structure and ground state.", "Without a U, r²SCAN can turn an insulating oxide or halide with moments into a metal.", "r²SCAN can give a metal moments that are too large, or that the real one lacks, and can choose the wrong order."], "caution": "Some of these results are doubtful; see the notes after them.", "structure": {"cell": {"a": 5.921, "b": 10.213, "c": 14.856, "beta": 92.29}, "sites": [["Ba", "4e", 0, 0.0054, 0.25], ["Ba", "8f", 0.008, 0.332, 0.586], ["Ca", "4a", 0, 0, 0], ["Pt", "8f", 0.0169, 0.3353, 0.1591], ["O", "4e", 0, 0.4849, 0.25], ["O", "8f", 0.0303, 0.1782, 0.0864], ["O", "8f", 0.2027, 0.412, 0.4252], ["O", "8f", 0.2223, 0.2612, 0.2606], ["O", "8f", 0.2345, 0.0874, 0.9027]], "relaxed_in": "r²SCAN", "starting_structure": "a guess, made by putting other elements into another crystal's structure, and relaxing or resizing it with learned potentials"}, "values": {"log_moment_slope_with_log_volume": 0.03, "hydrostatic_bulk_modulus_GPa": 95.9}, "ground_state": {"method": "r²SCAN", "program": "dft", "energy_above_hull_meV_per_atom": 3, "magnetic_order": "ferromagnetic"}, "notes_on_the_results": {"notes": ["With 2% less and more volume (steps of 0.02 in ln V), and the shape and atoms relaxed, in the same magnetic order, the pressure changes by +1.99 and −1.85 GPa, which is a bulk modulus of 95.9 GPa. Each 1% of volume changes a by 0.36%, b by 0.32% and c by 0.32%, and the angles too.", "The integral of the spin density's size, which is 0.14 μB per atom, changes by −0.10% when squeezed and by +0.02% when stretched, so d ln m/d ln V is 0.03. The net moment doesn't change.", "Its elastic constants didn't settle whether the structure is mechanically stable, and these results are for it with its symmetry kept.", "The remaining notes are on the crystal's structure and ground state.", "The moments vanish in a run with spin–orbit coupling, so the magnetic order that is given may exist only without it."]}, "run_times": {"this_property": ["r²SCAN relaxation in a fixed cell, 9 runs (30 atoms, 243 k-points, spin-polarised): from 1.8 min (3 steps) to 5.2 min (5 steps) on 16 vCPUs, summing to 24 min."]}}